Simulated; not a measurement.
{"formula": "Na3MoO4Cl", "space_group": "P4/nmm", "property": "relaxed structure and ground state", "method": {"name": "RPBE", "program": "dft", "in_general": "The crystal is relaxed with density functional theory in a plane-wave PAW code, using RPBE, a GGA functional, with spin. DFT starts from a learned potential's guess (PET-MAD or PET-OMat) where that lies near the starting structure, and from the starting structure too where the guess goes far. A few collinear magnetic orders are tried wherever a moment survives, and the relaxation keeps the starting symmetry unless such an order lowers it. All this is at 0 K, for perfectly ordered crystals, without zero-point energy, spin–orbit coupling, a Hubbard U or long-range dispersion forces."}, "values": {"volume_Å3_per_atom": 18.49, "density_g_per_cm3": 2.64, "formation_energy_eV_per_atom": -1.974, "band_gap_eV": 4.32, "least_direct_gap_eV": 4.33, "magnetic_order": "none"}, "structure": {"origin_choice": 2, "cell": {"a": 7.761, "c": 5.526}, "sites": [["Na", "2c", 0.25, 0.25, 0.372], ["Na", "4d", 0, 0, 0], ["Mo", "2b", 0.75, 0.25, 0.5], ["O", "8i", 0.25, 0.5648, 0.3071], ["Cl", "2c", 0.25, 0.25, 0.8565]], "relaxed_in": "RPBE", "starting_structure": "a measured one from the Crystallography Open Database", "before_relaxation": {"space_group": "P4/nmm", "origin_choice": 2, "cell": {"a": 7.494, "c": 5.341}, "sites": [["Na", "2c", 0.25, 0.25, 0.3642], ["Na", "4d", 0, 0, 0], ["Mo", "2b", 0.75, 0.25, 0.5], ["O", "8i", 0.25, 0.5616, 0.3025], ["Cl", "2c", 0.25, 0.25, 0.8478]]}}, "measured": ["Measured at an unlisted temperature: a = 7.494 Å and c = 5.341 Å (Han et al., Journal of Solid State Chemistry, 2016; COD 1561543). The relaxed volume is 11.0% larger. In the measured cell, the relaxed fractional coordinates put every atom within 0.05 Å of its measured place."], "notes_on_the_results": {"notes": ["Relaxed Na₃MoO₄Cl: space group P4/nmm, 18 atoms in the primitive cell, 18.49 Å³ per atom, 2.64 g/cm³", "Neighbours: Na1 has 4 O at 2.47 Å and 2 Cl at 2.68 and 2.85 Å [NaO₄Cl₂ octahedron, angles 82 to 98°]. Na2 has 4 O at 2.63 Å and 2 Cl at 2.86 Å [NaO₄Cl₂ octahedron, angles 79 to 101°]. Mo has 4 O at 1.79 Å [MoO₄ tetrahedron]. O has 1 Mo at 1.79 Å and 3 Na (1 at 2.47 and 2 at 2.63 Å). Cl has 6 Na (1 at 2.68, 1 at 2.85 and 4 at 2.86 Å). The shortest Na–Na distance is 3.43 Å and Na–Mo 3.89 Å.", "Formation energy: −1.974 eV per atom, from bcc Na (space group Im-3m), bcc Mo (space group Im-3m), O₂ molecules and Cl₂ molecules.", "Magnetism: no moments survive from a start with parallel spins.", "Band gap (RPBE): 4.32 eV, indirect, from A to Γ. The least direct gap is 4.33 eV, at Γ."]}, "run_times": {"this_calculation": ["RPBE single point, 2 runs (18 atoms): 8 s (45 k-points, spin-polarised) and 8 s (175 k-points) on 4 vCPUs (AMD EPYC).", "RPBE relaxation (18 atoms, 45 k-points, 6 steps): 9 s on 4 vCPUs (AMD EPYC).", "RPBE single point with band energies, 2 runs (18 atoms, 36 k-points): 7 s (bands at 23 k-points) and 10 s (bands at 39 k-points) on 4 vCPUs (AMD EPYC).", "Together these used 2.8 vCPU-minutes."]}}